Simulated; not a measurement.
{"title": "A matched pair for the selective deposition of HfO₂: HfCp₂Me₂, with no inhibitor, on Cu(111) and on TiO₂", "precursor": "HfCp₂Me₂ [bis(cyclopentadienyl)dimethylhafnium]", "series": ["Selective deposition: each precursor, with no inhibitor, on two surfaces. The first is bare Cu(111), and the second is amorphous TiO₂ with 4.1 OH per nm²", "Selective deposition: HfCp₂Me₂ [bis(cyclopentadienyl)dimethylhafnium], with no inhibitor, on two surfaces. The first is bare Cu(111), and the second is each member in turn"], "method": "Plane-wave PAW DFT, on periodic slabs. Learned potentials quenched any glass and proposed the poses and paths, and r²SCAN+rVV10 refined the lowest, so it gives the structures, bond lengths and charges. The other functionals' energies are single points on those structures, with hybrids only where the slab has a gap. A lower pose or path may exist, and only a few sorts of first reaction were searched.", "known_errors": "Such calculations failed our test of whether they predict a measured selectivity. A kinetic rule, which we fixed beforehand, turned their energies into a call of growth on one surface, on the other, or with no selectivity. It was right for 22 of 50 published cases (44%), where always saying “no selectivity” is right for 25. Of the 25 selective cases it got 6 and had 3 backwards, and it called 9 of the other 25 selective. Where all the functionals agreed it was right for 19 of 38. On 24 further cases it got 11, as does that same guess. This tests the slabs, the energies and that rule together, and says nothing of any one energy's accuracy. The simpler comparisons of rates that are given here weren't tested themselves, and neither they nor the methods' agreement should be read as a forecast of whether or where a film grows. Each surface is one small, ideal patch, which is taken to stay as it is. A rate is that of the most reactive site that was found, however scarce, so a face with few such sites can seem as reactive as one with many. Steps, grain boundaries, dirt, later reactions, the precursor's decomposition in the gas and the growth of nuclei are left out, so a ratio of first steps' rates isn't a film's selectivity. This method's transition states missed our check against measurements: r²SCAN+rVV10 put 18 of 19, mostly of small molecules on silicon and metals, lower against the gas than experiments do, and was off by 0.38 eV on average (76% of their mean size, or 3.7 decades in a rate at 250 °C), and rev-vdW-DF2 by 0.30 eV (59%). A second check judged r²SCAN+rVV10's mean errors by pass marks that we fixed beforehand. Its measurements are mostly of small molecules, and its desorptions mostly of weakly bound ones, near 200 K. The 55 free-energy barriers to desorption from metals were 22% off, mostly too high, which passes, but is no better than guessing one value for all (rev-vdW-DF2 was 30% off, mostly too low, and misses). Without Au and Ag r²SCAN+rVV10's error is 32%, which would miss. The 31 on bare oxides and graphite were 18% off, which passes (rev-vdW-DF2 was 29% off, and misses). The 20 prefactors of desorption were 1.5 decades off, mostly too high, which only just passes, but is no better than guessing one value for all. The 16 free-energy barriers to a first reaction on metals were 26% off, mostly too low, which misses (rev-vdW-DF2 was 26% off, mostly too low, and misses). The 14 free-energy barriers to a layer's decomposition on metals were 51% off, mostly too high, which misses, and is no better than guessing one value for all (rev-vdW-DF2 was 50% off, and misses). The worst was four times too high, in a perfect layer that left its fragments no free site, and 3 more layers gave no value. The 10 chances that a precursor reacts at a collision were 4.2 decades off, too high in 8, which misses, and is no better than guessing one value for all (rev-vdW-DF2 was 4.0 decades off, too high in 8, and misses). About half of those references are our estimates from the dose that saturates a face, whereas the calculation is for its best site. The 12 chances that H₂ or CH₄ reacts at a collision with a metal were 1.6 decades off, too high in 12, which passes (rev-vdW-DF2 was 1.0 decades off, too high in 10, and passes). The 43 full layers' densities were 27% off, which misses. On metals the outcome was right for 42 of 43 molecules that react on heating, and 18 of 27 that leave whole, which misses. Another 5 of its slowest cases hadn't ended. No rate was checked for a precursor of Mo, Ru or Hf, on a native oxide, or for any precursor on a layer.", "definitions": "Energies are electronic ones, in eV, with no zero-point term. A binding energy, a top and a reaction energy count from the surface and the molecule apart, and are negative where they lie lower. A reaction's top is its highest saddle, or what stands in for one, and its products may lie higher still. Its barrier is that top above the whole molecule's bound state, as it's given. No barrier was searched between that state and the gas or a path's start, so the desorption barrier is taken as the binding's size. A reaction's values are those of the site where its path was followed, and its product may lie lower at another. A table of the fastest reaction's rates takes each method's own fastest at each temperature. A star marks what is bound to the surface, and ·H a molecule or ligand that has taken up a hydrogen.", "rates": {"about": "Rates are by transition-state theory, from each named method's energies on r²SCAN+rVV10's structures, with a value for each temperature. The spread is the range of the methods' logarithms. rev-vdW-DF2 and optB88-vdW are close kin, so their agreement shows little. Gases are ideal, with their translation, rigid rotation, symmetry number and spin. Calculated vibrations are r²SCAN+rVV10's harmonic ones, of the whole molecule and of the surface's light atoms that it engages. A small imaginary one counts as real, and any under 50 cm⁻¹ is raised to that. Estimated vibrations come from a rule of ours, which turns a gas's rigid motions into soft vibrations and is fitted to calculated ones, so their prefactors are only typical ones. On 919 calculated states, most of them outside that fit, it misses the free energy's thermal part by 12% on average (about 13-fold in a rate at 280 °C), and by far more with bulky ligands, so it's shifted to match a like calculated state where there is one. Every site is taken to cover 0.2 nm², to match the calculated one, to ignore its neighbours and to trap each molecule that strikes it while it's empty. Desorption follows from that by detailed balance. “At once” marks a constant over kT/h, about 10¹³ s⁻¹, where this theory fails and no spread is given. A reaction's rate is how fast an unreacted site is converted for good, if that were its only reaction. A product can fall back until its by-product leaves, or until a further step uses it up, which is assumed to take a second. Only the time that a site spends unreacted is counted, so a rate can exceed that step's. An H atom that splits off an arriving molecule on a metal is assumed not to return. The rate includes the wait for a molecule, so it can't exceed the collisions, and methods that all reach that limit may still differ on the barrier. Tunnelling, other conformers and a weakly bound molecule's free gliding are left out, so the spread isn't the whole error. These are single steps on an ideal face, and not rates of growth.", "celsius": [150, 250, 350], "pressures_Pa": {"precursor": 10}}, "surfaces": {"Cu(111)": {"is": "bare Cu(111)", "work_function_eV": {"r²SCAN+rVV10": 4.93}}, "TiO₂": {"is": "amorphous TiO₂ with 4.1 OH per nm²", "note": "This is one patch of 1.5 nm² of one glass, whose sites differ from each other and from other patches'. It has a hollow about 5 Å deep. In r²SCAN+rVV10 its three water molecules gain 1.35, 1.05 and 0.44 eV in turn, so the last is too weakly bound to stay even in moist air, and the second would probably desorb in a hot, dry reactor.", "slab's_band_edges_from_the_vacuum_eV": {"r²SCAN+rVV10": {"highest_filled": -7.81, "lowest_empty": -4.6}, "HSE06-D3(BJ)": {"highest_filled": -8.55, "lowest_empty": -4.15}}}}, "precursor_on_the_clean_surfaces": {"Cu(111)": {"cell": "0.88 nm², 64 atoms before the gas, 4×4 k-points and 510 eV", "whole_molecule": {"held_by": "no bond or hydrogen bond, going by distances", "shortest_distances_Å": {"its H to the face's Cu": 1.99}, "bader_charge_of_the_bound_molecule_e": 0.03, "binding_energy_eV": {"r²SCAN+rVV10": -0.93, "rev-vdW-DF2": -0.69, "optB88-vdW": -0.87, "spread": "0.24 eV (26%)"}, "vibrations": "calculated", "desorption": {"log10_prefactor_per_second_at_250_C": 17.3, "log10_rate_constant_per_second": {"r²SCAN+rVV10": [7.1, 9.0, 10.4], "rev-vdW-DF2": [9.9, 11.3, 12.3], "optB88-vdW": [7.8, 9.7, 10.9], "spread": [2.8, 2.3, 1.9]}}}, "fastest_reaction_by_r²SCAN+rVV10_at_250_C": {"equation": "HfCp₂Me₂ → C₁₂H₁₅Hf* + H*, by C–H scission", "doubts": ["Some of these results are doubtful; see the notes after them."], "sort": "scission of one of its C–H bonds", "lengths_at_its_top_Å": {"C–H, parting": 1.7}, "bader_charge_of_the_gas's_atoms_at_its_end_e": -0.74, "barrier_eV": {"r²SCAN+rVV10": 1.18, "rev-vdW-DF2": 1.3, "optB88-vdW": 1.38, "spread": "0.20 eV (17%)"}, "top_eV": {"r²SCAN+rVV10": 0.25, "rev-vdW-DF2": 0.61, "optB88-vdW": 0.52, "spread": "0.36 eV (144%)"}, "reaction_energy_eV": {"r²SCAN+rVV10": -0.82, "rev-vdW-DF2": -0.26, "optB88-vdW": -0.34, "spread": "0.56 eV (68%)"}, "vibrations": "calculated", "log10_prefactor_per_second_at_250_C": 12.9, "notes_on_the_results": {"doubts": ["By r²SCAN+rVV10 at 250 °C its H could return within a second, so its rate holds only if that H is carried off.", "Its reaction energy is that of a lower form of the product, to which no way was calculated."]}}, "log10_rate_of_the_fastest_reaction_per_site_per_second": {"r²SCAN+rVV10": [-2.2, -1.9, -1.6], "rev-vdW-DF2": [-6.4, -5.3, -4.5], "optB88-vdW": [-5.3, -4.4, -3.8], "spread": [4.2, 3.4, 2.9]}, "other_reactions": [{"equation": "HfCp₂Me₂ → HfC₁₁H₁₃* + CH₃*", "doubts": ["Some of these results are doubtful; see the notes after them."], "r²SCAN+rVV10": {"top_eV": -0.33, "reaction_energy_eV": -0.92}, "notes_on_the_results": {"doubts": ["Its top is a constrained structure, and no saddle.", "At 250 °C its product mostly falls back.", "On its path the molecule comes near its periodic image, so the values include that contact."]}}, {"equation": "HfCp₂Me₂ → Hf(C₅H₅)₂Me* + Me*", "doubts": ["Its top is the highest structure on the lowest way through all that DFT's search calculated, and may be no true saddle.", "Some of these results are doubtful; see the notes after them."], "r²SCAN+rVV10": {"top_eV": -0.36, "reaction_energy_eV": -0.95}, "notes_on_the_results": {"doubts": ["At 250 °C its product mostly falls back.", "Its top has no imaginary vibration among the atoms that were moved, so it's very flat, or needs more of the face to move."]}}, {"equation": "HfCp₂Me₂ → Hf(C₅H₅)Me₂* + C₅H₅*", "doubts": ["Some of these results are doubtful; see the notes after them."], "r²SCAN+rVV10": {"top_eV": 0.23, "reaction_energy_eV": -0.96}, "notes_on_the_results": {"doubts": ["At 250 °C its product mostly falls back.", "On its path the molecule comes near its periodic image, so the values include that contact."]}}]}, "TiO₂": {"cell": "1.46 nm², 117 atoms before the gas, 1×1 k-points and 540 eV", "whole_molecule": {"held_by": "no bond or hydrogen bond, going by distances", "shortest_distances_Å": {"its C to the face's H": 2.31}, "bader_charge_of_the_bound_molecule_e": 0.05, "binding_energy_eV": {"r²SCAN+rVV10": -1.09, "rev-vdW-DF2": -0.9, "optB88-vdW": -1.25, "HSE06-D3(BJ)": -1.37, "ωB97M-V": -1.2, "spread": "0.47 eV (43%)"}, "vibrations": "calculated", "desorption": {"log10_prefactor_per_second_at_250_C": 18.1, "log10_rate_constant_per_second": {"r²SCAN+rVV10": [6.4, 8.7, 10.2], "rev-vdW-DF2": [8.7, 10.5, 11.7], "optB88-vdW": [4.6, 7.2, 8.9], "HSE06-D3(BJ)": [3.2, 6.0, 8.0], "ωB97M-V": [5.1, 7.6, 9.3], "spread": [5.5, 4.5, 3.7]}}}, "fastest_reaction_by_r²SCAN+rVV10_at_250_C": {"equation": "O–H* + HfCp₂Me₂ → O–Hf(C₅H₅)₂Me* + CH₄", "sort": "exchange of its Me with the face's O–H", "lengths_at_its_top_Å": {"O–H, parting": 1.26, "Hf–C, parting": 2.38, "H–C, forming": 1.35, "Hf–O, forming": 3.2}, "barrier_eV": {"r²SCAN+rVV10": 0.32, "rev-vdW-DF2": 0.26, "optB88-vdW": 0.29, "HSE06-D3(BJ)": 0.41, "ωB97M-V": 0.48, "spread": "0.22 eV (69%)"}, "top_eV": {"r²SCAN+rVV10": -0.77, "rev-vdW-DF2": -0.65, "optB88-vdW": -0.96, "HSE06-D3(BJ)": -0.96, "ωB97M-V": -0.72, "spread": "0.31 eV (40%)"}, "reaction_energy_with_the_by_product_in_the_gas_eV": {"r²SCAN+rVV10": -2.82, "rev-vdW-DF2": -2.69, "optB88-vdW": -3.0, "HSE06-D3(BJ)": -3.04, "ωB97M-V": -2.85, "spread": "0.35 eV (12%)"}, "desorption_barrier_of_the_by_product_eV": {"r²SCAN+rVV10": 0.27, "rev-vdW-DF2": 0.22, "optB88-vdW": 0.32, "HSE06-D3(BJ)": 0.31, "ωB97M-V": 0.29, "spread": "0.10 eV (37%)"}, "vibrations": "calculated", "log10_prefactor_per_second_at_250_C": 11.8}, "log10_rate_of_the_fastest_reaction_per_site_per_second": {"r²SCAN+rVV10": [4.1, 4.0, 3.5], "rev-vdW-DF2": [4.1, 3.5, 2.7], "optB88-vdW": [4.1, 4.1, 4.0], "HSE06-D3(BJ)": [4.1, 4.1, 4.0], "ωB97M-V": [4.1, 3.9, 3.2], "spread": [0.0, 0.6, 1.3]}, "other_reactions": [{"equation": "HfCp₂Me₂ → Hf(C₅H₅)₂Me* + Me*", "doubts": ["Some of these results are doubtful; see the notes after them."], "r²SCAN+rVV10": {"top_eV": -0.57, "reaction_energy_eV": -1.45}, "notes_on_the_results": {"doubts": ["At 250 °C its product mostly falls back.", "Another proposed path, which might be lower, came to nothing in DFT."]}}, {"equation": "O–H* + HfCp₂Me₂ → O–Hf(C₅H₅)Me₂* + CpH", "r²SCAN+rVV10": {"top_eV": 0.07, "reaction_energy_with_the_by_product_in_the_gas_eV": -0.59, "the_same_with_the_product_settled_to_a_lower_form_which_the_rates_do_not_use_eV": -0.7}}]}}, "comparison": {"about": "These are calculated steps on ideal slabs, and no forecast of whether or where a film grows, even where the methods agree. A rule that we built on such steps called 22 of 50 published cases of selective deposition rightly (44%), where always saying “no selectivity” gets 25. What follows comes from the same states as the rates above. The precursor's uptake is how often an empty site gains it for at least a second. Where the bound molecule stays that long, every collision is assumed to count, less any that a calculated saddle before that state turns back. Otherwise it's the collisions times the chance of its likeliest reaction that leaves its central atom there. It has a range where a product can fall back or carry that atom off, or where the whole molecule, if it ignored its neighbours, would fill most sites but leaves within a second, as the further step that uses that state up takes a second or no time. Where r²SCAN+rVV10 has a by-product leave within that second, its calculated exit is the further step, and gives no range.", "log10_of_the_precursor's_uptake_on_Cu(111)_over_that_on_TiO₂": {"r²SCAN+rVV10": ["-6.3 to -2.3", "-5.9 to -2.9", "-5.2 to -2.9"], "rev-vdW-DF2": ["-10.5 to -6.8", "-8.8 to -6.0", "-7.2 to -5.1"], "optB88-vdW": ["-9.4 to -5.5", "-8.5 to -5.6", "-7.8 to -5.6"], "spread": [4.5, 3.1, 2.7]}, "at_250_C": "By r²SCAN+rVV10, on Cu(111) the precursor is taken up by reacting (HfCp₂Me₂ → C₁₂H₁₅Hf* + H*, by C–H scission), at about 10^-2 s⁻¹, or at very roughly 10^1 s⁻¹ if the product of another path (HfCp₂Me₂ → Hf(C₅H₅)₂Me* + Me*), which can fall back, is used up at once. On Cu(111) that holds only if the H that it loses doesn't return, which is unlikely unless it reacts further, as the step is uphill in free energy even with that H gone as H₂. On TiO₂ the precursor is taken up by reacting (O–H* + HfCp₂Me₂ → O–Hf(C₅H₅)₂Me* + CH₄), at about 10^4 s⁻¹. Its calculated uptake is at least tenfold faster on TiO₂ by all 3 methods."}, "run_times": {"about": "Measured hours of all the calculations that this pair draws on, most of which other records share. A card is a GPU.", "programs": ["dft", "dft", "PET-MAD-S 1.6.0", "dft-python", "simple-dftd3 1.7"], "r²SCAN+rVV10": {"core_hours": 1571.85}, "rev-vdW-DF2": {"core_hours": 75.28}, "optB88-vdW": {"core_hours": 77.1}, "HSE06-D3(BJ)": {"core_hours": 58.23, "card_hours": 0.01}, "ωB97M-V": {"core_hours": 62.23, "card_hours": 0.02}, "searches, and other runs": {"core_hours": 402.41, "card_hours": 0.15}}}